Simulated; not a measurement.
{"formula": "NbHSeS", "space_group": "R3m", "property": "spin–orbit splittings at the band edges", "method": {"name": "r²SCAN with spin–orbit coupling", "program": "dft", "known_error": "In our tests on 11 semiconductors with no atom heavier than tellurium, r²SCAN's split-off energies were typically 5% under the measured ones (in Carrier and Wei, arXiv:cond-mat/0403409), while its gaps are usually too narrow, and its spin splittings have had only one test against measurement (Sakano et al., arXiv:1205.3005)."}, "notes": ["The bands, and so the gap, were made self-consistent with spin–orbit coupling, with no atom moved.", "Coordinates of k are in the reciprocal axes of the conventional cell.", "The remaining notes are on the crystal's structure and ground state.", "The gap in r²SCAN+rVV10 is typically 20 to 30% too narrow, by our tests."], "structure": {"cell": {"a": 3.377, "c": 19.512}, "sites": [["Nb", "3a", 0, 0, 0], ["H", "3a", 0, 0, 0.3368], ["Se", "3a", 0, 0, 0.7581], ["S", "3a", 0, 0, 0.5846]], "relaxed_in": "r²SCAN+rVV10", "starting_structure": "a calculated one from the Alexandria database"}, "values": {"r²SCAN_gap_without_the_coupling_eV": 1.69, "r²SCAN_gap_with_the_coupling_eV": 1.62, "valence_top_at": "near k = (0.01, 0.07, 1.45)", "conduction_bottom_at": "near k = (0.18, 0.19, 0.01)", "valence_spin_splitting_meV": 93, "conduction_spin_splitting_meV": 26}, "ground_state": {"method": "r²SCAN+rVV10", "program": "dft", "energy_above_hull_meV_per_atom": 0, "magnetic_order": "none"}, "notes_on_the_results": {"notes": ["Without the coupling, neither edge is a threefold level that lies clear of the other bands, so no split-off energy is given.", "Spins at the valence edge: the band's two branches lie 93 meV apart. The edge lies 0.162 Å⁻¹ from the zone-boundary point k = (0, 0, 1.5), where time reversal makes them meet, and 138 meV higher than the band there. That is more than the splitting, so the edge has been moved by something else, and no linear coefficient describes it. Close to that point the band's branches part by 2αk, with α of 0.44 eV Å across [0 0 1] and next to nothing along it, which doesn't count as the edge's.", "Spins at the conduction edge: the band's two branches lie 26 meV apart. The edge is a valley away from the k-points at which time reversal makes them meet, so it has no linear coefficient."]}, "run_times": {"this_property": ["r²SCAN single point, 2 runs (4 atoms): 4 s (196 k-points) and 4 s (722 k-points) on 4 vCPUs (AMD EPYC).", "r²SCAN single point with band energies, 3 runs (4 atoms, 196 k-points): from 3 s (bands at 11 k-points) to 5 s (bands at 100 k-points) on 4 vCPUs (AMD EPYC), summing to 12 s.", "r²SCAN+SOC single point with band energies (4 atoms, 196 k-points, with a search for the band edges over many further k-points): 12 s on 4 vCPUs (AMD EPYC).", "Together these used 2.1 vCPU-minutes."]}}